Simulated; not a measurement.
{"formula": "Ti4NbNi", "space_group": "P4/mmm", "property": "relaxed structure and formation energy", "method": {"name": "r²SCAN", "program": "dft", "known_error": "On magnetic metals in our tests, it missed measured formation enthalpies by 0.08 eV per atom and volumes by 2% on average. Its competing phases and elements may have used any of our builds. Put on one zero, their energies agreed within 0.13 meV per atom in nine of ten, but about one magnetic run in fifty ended in another state."}, "notes": ["A learned potential took the relaxation's first steps, and DFT finished it. No distortion of lower symmetry was looked for, except any that an order of spins or orbitals brings, so the crystal may be unstable against one.", "The hull is built from a list of measured and predicted phases of these elements, in the same method. Most of those were relaxed by a learned potential and then loosely by DFT, which in a few left the potential's cell as it was.", "In our tests the cohesive energies of 22 transition metals missed by 0.4 eV per atom on average, and a compound carries its elements' errors in proportion.", "The states at the Fermi level are averaged over about 0.1 eV.", "A label such as Ti1 counts that element's sites, in the structure's order.", "The formation energy is relative to ω-Ti (lower in r²SCAN than its usual form), bcc Nb and ferromagnetic fcc Ni.", "Our list of phases has no other structure of this formula, so none was compared."], "caution": "Some of these results are doubtful; see the notes after them.", "structure": {"cell": {"a": 2.947, "c": 11.092}, "sites": [["Ti", "2g", 0, 0, 0.3599], ["Ti", "2h", 0.5, 0.5, 0.1904], ["Nb", "1a", 0, 0, 0], ["Ni", "1d", 0.5, 0.5, 0.5]], "relaxed_in": "r²SCAN", "before_relaxation": {"source": "a calculated one from the Alexandria database", "space_group": "P4/mmm", "cell": {"a": 2.943, "c": 11.254}, "sites": [["Ti", "2g", 0, 0, 0.3594], ["Ti", "2h", 0.5, 0.5, 0.1904], ["Nb", "1a", 0, 0, 0], ["Ni", "1d", 0.5, 0.5, 0.5]]}}, "values": {"formation_energy_eV_per_atom": -0.077, "energy_above_hull_meV_per_atom": 63, "cohesive_energy_eV_per_atom": 5.05, "band_gap_eV": 0.0, "states_at_fermi_level_per_eV_per_atom": 1.09, "unenhanced_sommerfeld_coefficient_mJ_per_K2_per_mol_of_atoms": 2.56, "density_g_per_cm3": 5.91, "volume_Å3_per_atom": 16.06, "magnetic_order": "antiferromagnetic", "kind_of_order_is_decided_in_this_method": false, "net_moment_μB_per_formula_unit": 0.0, "dimensions_of_bonding": 3, "is_polar": false, "nearest_neighbours_Å": {"Ti–Ni": 2.6, "Ti–Ti": 2.81, "Nb–Nb": 2.95}, "neighbours": {"Ti1": "4 Ni at 2.60 Å and 9 Ti (4 at 2.81, 4 at 2.95 and 1 at 3.11 Å)", "Ti2": "8 Ti (4 at 2.81 and 4 at 2.95 Å) and 4 Nb at 2.97 Å [cuboctahedron]", "Nb": "4 Nb at 2.95 Å and 8 Ti at 2.97 Å [cuboctahedron]", "Ni": "8 Ti at 2.60 Å and 4 Ni at 2.95 Å [distorted cuboctahedron]"}, "lowest_mixture_of_other_formulas": [{"formula": "Ti2Ni", "space_group": "Fd-3m", "share_of_atoms": 0.5, "formation_energy_eV_per_atom": -0.28, "structure_is_from": "the Materials Project"}, {"formula": "Ti", "share_of_atoms": 0.333}, {"formula": "Nb", "share_of_atoms": 0.167}], "energy_above_that_mixture_meV_per_atom": 63}, "notes_on_the_results": {"notes": ["The magnetic order is undecided, since the lowest states are too close to rank with confidence. DFT often gives a metal weak moments that the real one lacks, so this one's may not be real."]}, "run_times": {"relaxation_and_ground_state": ["The learned potential PET-OMat, first guess at the structure, which DFT may not use (6 atoms): 12 s on 4 vCPUs (AMD EPYC).", "r²SCAN single point, 16 runs: from 4 s (6 atoms, 484 k-points, light settings) to 34 s (12 atoms, 256 k-points, spin-polarised, light settings) on 4 vCPUs, summing to 4.1 min.", "r²SCAN single point, 2 runs (12 atoms, spin-polarised): 20 s (256 k-points, light settings) and 23 s (576 k-points) on 16 vCPUs (AMD EPYC).", "r²SCAN relaxation (6 atoms, 392 k-points, 6 steps): 14 s on 4 vCPUs (Intel Xeon).", "r²SCAN relaxation, 3 runs (6 steps): from 8 s (6 atoms, 864 k-points) to 99 s (12 atoms, 576 k-points, spin-polarised) on 16 vCPUs, summing to 2.0 min.", "r²SCAN single point with band energies (12 atoms, 576 k-points, bands at 106 k-points, spin-polarised): 48 s on 16 vCPUs (Intel Xeon).", "Together these used 75 vCPU-minutes."]}}